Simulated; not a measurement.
{"formula": "Pb3O(OH)2I2", "space_group": "C2/m", "property": "orbital make-up of the electronic states", "method": {"name": "r²SCAN, with Löwdin's projections of the states", "program": "our DFT code", "known_error": "In our tests on 61 crystals, our DFT code and VASP agreed within 0.05 eV on a centre and 1 point on a share nine times in ten, but another choice of orbitals often changes a share by 10 to 60% of itself, and typically moves a centre by 0.1 eV, or by 0.3 for an early metal's d and 0.7 for a metal's p."}, "notes": ["Our DFT code projects the states on free atoms' orbitals, made orthogonal by Löwdin's method, and our own script averages over energy, so counts and shares are approximate.", "A shell's centre is the mean energy of the middle 80% of its filled states, over all its element's atoms, and its marks are the means around their 10% and 90% points. Its count includes its share of the bonds, so a formally empty shell has one too.", "What a shell has below the lowest energy that is counted, as in the 2s bands of N, O and F, is left out, so its count can be short.", "Energies are from the valence-band top, and states are counted down to −12 eV, or −17 for Pb 6s. A shell may have gaps between its marks, so its centre is a mean and needn't be a level. Weight in a distant band can pull a mark far out, and the centre too.", "The shares of the highest filled and the lowest empty state are means over any states that are degenerate with them. Those within 0.3 eV can differ, since a flatter band nearby can outweigh that state.", "The rest of the states lies in shells that aren't named, such as most elements' outer s, or in no orbital, as between the atoms.", "These states are calculated without spin–orbit coupling, which would split I 5p and Pb 6p.", "The remaining notes are on the crystal's structure and ground state.", "The gap in r²SCAN is typically 20 to 30% too narrow, by our tests.", "With spin–orbit coupling a gap in r²SCAN is usually too narrow, so it needn't be nearer the real one than the gap without."], "values": {"filled_shells": {"Pb 6s": {"electrons_per_atom": 1.9, "centre_eV": -6.05, "lower_mark_eV": -7.8, "upper_mark_eV": -0.7}, "Pb 6p": {"electrons_per_atom": 1.2, "centre_eV": -2.8, "lower_mark_eV": -7.5, "upper_mark_eV": -1.0}, "O 2p": {"electrons_per_atom": 4.9, "centre_eV": -3.23, "lower_mark_eV": -7.0, "upper_mark_eV": -0.9}, "H 1s": {"electrons_per_atom": 0.3, "centre_eV": -6.13, "lower_mark_eV": -7.8, "upper_mark_eV": -4.9}, "I 5p": {"electrons_per_atom": 5.4, "centre_eV": -1.27, "lower_mark_eV": -2.7, "upper_mark_eV": -0.4}}, "shares_within_0.3_eV_of_the_valence_band_top_percent": {"I 5p": 48, "O 2p": 28, "Pb 6s": 18, "Pb 6p": 3, "the rest": 1}, "shares_within_0.3_eV_of_the_conduction_band_bottom_percent": {"Pb 6p": 77, "I 5p": 2, "H 1s": 2, "O 2p": 2, "Pb 6s": 1, "the rest": 16}, "shares_of_the_highest_filled_state_percent": {"O 2p": 41, "I 5p": 33, "Pb 6s": 22, "Pb 6p": 4, "the rest": 1}, "shares_of_the_lowest_empty_state_percent": {"Pb 6p": 80, "H 1s": 2, "I 5p": 1, "the rest": 18}}, "structure": {"cell": {"a": 13.623, "b": 6.027, "c": 12.373, "beta": 106.72}, "sites": [["Pb", "4i", 0.0613, 0, 0.889], ["Pb", "4i", 0.2027, 0, 0.351], ["Pb", "4i", 0.3818, 0, 0.8866], ["O", "4g", 0, 0.2485, 0], ["O", "8j", 0.0717, 0.238, 0.2486], ["H", "8j", 0.0362, 0.3018, 0.2984], ["I", "4i", 0.1549, 0, 0.5942], ["I", "4i", 0.2879, 0, 0.1331]], "relaxed_in": "r²SCAN", "starting_structure": "a calculated one from the Open Quantum Materials Database"}, "ground_state": {"method": "r²SCAN", "program": "our DFT code", "energy_above_hull_meV_per_atom": 15, "magnetic_order": "none"}, "run_times": {"this_property": ["Our DFT code, r²SCAN single point with density of states (20 atoms, 75 k-points, 500-point k-mesh for the density of states): 46 s on 16 vCPUs (AMD EPYC)."]}}